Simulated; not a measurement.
{"formula": "EuTl3", "space_group": "Pm-3m", "property": "surface energy and work function", "of": {"face": "(1 0 0)", "terminations": ["EuTl, with 2 Tl at 2.42 Å beneath it as cut", "2 Tl, with EuTl at 2.43 Å beneath it as cut"]}, "method": {"name": "r²SCAN on a slab", "program": "dft", "known_error": "In our r²SCAN tests on four faces of Fe and Ni, work functions were 0.25 to 1.0 eV too low, and Fe's mean surface energy matched measurement; other magnets' are untested."}, "notes": ["The slab was started in the crystal's magnetic order, and no other was tried at the face.", "The surface stress is rough: in our test on one face of a metal, it went from 0.8 to 1.9 N/m with the mesh and the thickness.", "The moments are sizes, for each element's outermost atoms, however deep those lie. Each is within a sphere whose radius is about 0.4 of its atom's shortest bond, so a change in that bond at the face changes the value by that alone.", "The cut breaks 17.0 Eu–Tl (3.43 Å) and 17.0 Tl–Tl (3.43 Å) bonds per nm², for the two new faces together.", "The slab's two sides differ, so its energy and stress are their means, and any pair of numbers is in the order of the terminations.", "The slab is bare and stoichiometric. A learned potential (PET-OMat) chose its cut and starting positions, from which r²SCAN relaxed it, with its middle held. A reconstruction may have been missed, and no other thickness was tried.", "The values leave out spin–orbit coupling.", "The remaining notes are on the crystal's structure and ground state.", "r²SCAN puts Eu's filled 4f levels too high, which narrows the gap of a compound of divalent Eu or closes it, and its volume can be 5% too small.", "r²SCAN can choose the wrong magnetic order in a metal."], "values": {"mean_surface_energy_J_per_m2": 0.59, "work_function_eV": [2.92, 3.79], "mean_tensile_surface_stress_averaged_over_directions_N_per_m": 0.7, "outer_atoms_move_out_from_slab_middle_A": [{"Eu": 0.01, "Tl": -0.08}, {"Tl": 0.0}], "moment_within_spheres_of_topmost_atoms_μB": [{"Eu": 6.98}, {"Eu": 6.94}], "their_moment_within_spheres_in_the_crystal_μB": [{"Eu": 6.92}, {"Eu": 6.92}]}, "structure": {"cell": {"a": 4.851}, "sites": [["Eu", "1a", 0, 0, 0], ["Tl", "3c", 0, 0.5, 0.5]], "relaxed_in": "r²SCAN", "starting_structure": "a calculated one from the Materials Project", "slab": {"atoms": 24, "thickness_A": 14.6, "surface_cell": {"a": 6.86, "b": 6.86, "gamma": 90.0}}}, "ground_state": {"method": "r²SCAN", "program": "dft", "energy_above_hull_meV_per_atom": 0, "magnetic_order": "antiferromagnetic"}, "run_times": {"this_property": ["The learned potential PET-OMat, first guess at the structure, which DFT may not use (8 atoms): 9 s on 4 vCPUs (AMD EPYC).", "The learned potential PET-OMat, screening and relaxations of candidate slabs, 3 runs (at most 96 atoms): from 31 s (1 face) to 2.1 min (9 faces) on 16 vCPUs (AMD EPYC), summing to 3.1 min.", "r²SCAN relaxation in a fixed cell, 4 runs (spin-polarised, cell with vacuum): from 35 s (16 atoms, 36 k-points, 5 steps) to 2.3 min (24 atoms, 24 k-points, 7 steps) on 16 vCPUs (AMD EPYC), summing to 5.3 min.", "r²SCAN single point, 4 runs (spin-polarised, cell with vacuum): from 29 s (16 atoms, 64 k-points) to 88 s (24 atoms, 48 k-points) on 16 vCPUs (AMD EPYC), summing to 3.7 min.", "r²SCAN single point, 3 runs (8 atoms, spin-polarised): from 3.6 min (768 k-points) to 7.4 min (912 k-points) on 4 vCPUs (Intel Xeon), summing to 15 min.", "Together these used 4.3 vCPU-hours.", "These runs were for 4 cuts of its faces together."]}}